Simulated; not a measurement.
{"formula": "AgScTe2", "space_group": "P2/m", "property": "electric field gradients and quadrupole couplings", "method": {"name": "r²SCAN+rVV10", "program": "dft", "known_error": "In our tests on 74 crystals, 83 quadrupole couplings of various elements lay typically 10% from the measured ones, and within 25% four times in five, though small ones can be far off."}, "notes": ["The gradients are for atoms at rest. Vzz is the tensor's principal value of largest size. A coupling is the size of eQVzz/h, for the isotope's tabulated quadrupole moment Q (Stone, IAEA, INDC(NDS)-0833, 2021). A site's number counts its element's sites in the structure's order.", "Spin–orbit coupling is left out, which can move the gradients at and beside Te. In our tests it moved some heavy elements' by next to nothing, and Bi's in Bi₂Se₃ by over half.", "The remaining notes are on the crystal's structure and ground state.", "r²SCAN+rVV10 puts Cu's and Ag's filled d levels too high, so such a compound's gap is typically 0.6 to 1.1 eV too narrow, and can close.", "With spin–orbit coupling a gap in r²SCAN+rVV10 is usually too narrow, so it needn't be nearer the real one than the gap without."], "caution": "The crystal's structure or ground state is in some doubt; see the notes after the results.", "values": {"sites": {"Ag": {"Vzz_1e21_V_per_m2": -3.8, "asymmetry": 0.49}, "Sc1": {"Vzz_1e21_V_per_m2": -0.89, "asymmetry": 0.76, "Vzz_axis": "at 19° to its shortest bond (to Te)", "isotope": "45Sc", "quadrupole_coupling_size_MHz": 4.71, "highest_NQR_line_MHz": 0.948}, "Sc2": {"Vzz_1e21_V_per_m2": -0.65, "asymmetry": 0.77, "Vzz_axis": "at 46° to its shortest bond (to Te)", "isotope": "45Sc", "quadrupole_coupling_size_MHz": 3.43, "highest_NQR_line_MHz": 0.689}, "Te1": {"Vzz_1e21_V_per_m2": 14.5, "asymmetry": 0.5}, "Te2": {"Vzz_1e21_V_per_m2": -9.92, "asymmetry": 0.37}}}, "structure": {"cell": {"a": 7.315, "b": 4.242, "c": 7.366, "beta": 90.44}, "sites": [["Ag", "2m", 0.3239, 0, 0.5886], ["Sc", "1a", 0, 0, 0], ["Sc", "1e", 0.5, 0.5, 0], ["Te", "2m", 0.33, 0, 0.2175], ["Te", "2n", 0.1565, 0.5, 0.7736]], "relaxed_in": "r²SCAN+rVV10", "starting_structure": "a calculated one from the Alexandria database"}, "ground_state": {"method": "r²SCAN+rVV10", "program": "dft", "energy_above_hull_meV_per_atom": 43, "magnetic_order": "none"}, "notes_on_the_results": {"notes": ["The remaining notes are on the crystal's structure and ground state.", "Another structure of this formula, one built by analogy with a form of AgScSe₂, in space group P-3m1, lies 39 meV per atom below the crystal."]}, "run_times": {"this_property": ["r²SCAN+rVV10 single point with electric field gradients (8 atoms, 168 k-points): 25 s on 4 vCPUs (Intel Xeon)."]}}